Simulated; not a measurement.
{"material": "amorphous HfAl₂O₅", "defect": "Ca in place of Hf", "method": "These results are calculated by density functional theory, in the hybrid HSE06 unless a key names another functional. The film is modelled by 6 periodic cells, with no surface, which were chosen from 8 for a low energy and a wide gap. First the learned potential PET-MAD-S 1.6 quenched them from the melt at about 70 K/ps, with springs to keep hot anions from pairing. r²SCAN then aged each by keeping whichever of over 100 local disturbances lowered it, and r²SCAN+rVV10 relaxed it to zero stress. Plain r²SCAN then relaxed its atoms once more. Each site is a random Hf atom of a cell. The film only relaxes about the defect, and isn't melted or annealed with it, so an impurity that was there during growth may be bonded otherwise. Our plane-wave PAW DFT code relaxed each charge at fixed volume and spin, first in r²SCAN (500 eV) from distorted starts and from the neighbouring charges' structures, and then in HSE06 (450 eV) from the best of those, at the k-point (¼, ¼, ¼), with Γ too for the band edges. Spin–orbit coupling and zero-point motion are left out. Charged cells have Kumagai and Oba's correction, and vertical levels that of Gake et al., both in our own code, with the film's dielectric constants from perturbation theory in r²SCAN, at Γ in one to three of its cells.", "known_error": "In our tests, mostly on vacancies, H and main-group guests in oxides and nitrides, a site's thermodynamic level in HSE06 moved by 0.05 eV in VASP at the same structures (root mean square), by 0.2 in a cell four times as large, and by 0.2 with 60% more starts, which moved a mean of six sites by 0.1. Most hardly moved, and a few by 1 eV or more. Those starts moved HSE06's vertical levels by 0.4 eV, and formation energies in both HSE06 and r²SCAN by 0.2, apart from two sites in Si₃N₄. Where we compared them, HSE06's gaps of such cells lay from about 1.5 eV under measured ones (SiO₂ and AlN) to about 1 over (Nb₂O₅), so whether a level near an edge is in a real film's gap isn't settled.", "check_against_measurements": "In HSE06, eleven vertical levels in amorphous oxides were 0.9 eV from measured absorption, photoemission and detrapping energies (root mean square), which misses our bar of 0.6, though an absorption also has the attraction that these leave out. The error in a change was 1.2 eV, against 2.1 for predicting none. HSE06's thermodynamic levels in two silicate glasses failed against redox potentials in melts: under 80% of pairs were in order, and changes were worse than predicting none. A melt compensates each charge and these cells don't, and the errors follow the defect's charge, by about 1 eV for each unit.", "definitions": "A level is the Fermi level at which two relaxed charges are equal in energy, whatever barrier lies between them. A vertical level keeps the atoms of its first charge, and has no attraction between electron and hole. Each method's edges are its own highest filled and lowest empty levels of the same cell with nothing added. They can be tail states, and they and the film's own traps can lie on the miscoordinated atoms that a fast quench leaves. U is the level at which a charge gains an electron less that at which it loses one. It is given only at sites where every carrier is on or beside the defect, and the spin on the Ca changes in both steps with no bond between anions made or broken, so its mean needn't be the difference of the mean levels. A carrier counts as spread if under about half of it lies in a sphere of 15 atoms' volume. So small a cell can't hold a shallow, hydrogen-like state. A state with no unpaired electron is spin-restricted. Each method has its own state of each charge, which is the lowest that it found, except that one with a spread carrier has to be 0.7 eV lower to count, and one with a carrier trapped elsewhere 0.5 eV. Charges that weren't tried can be lower, as the film itself can trap further carriers. A bond is any contact within 0.45 Å of the covalent radii's sum that no third atom bridges at over 80°. Formation energies have the Fermi level at the method's own valence edge, and exchange atoms with fcc Ca and hcp Hf. They leave out what the glass itself gained, where undoing the defect shows a gain. If the Ca held all the change, its formal valence would be the charge plus 4. An atom's spin or share is that in its Voronoi cell.", "charges_tried": ["0", "−1", "−2"], "site": "2 of 6", "place_angstrom": [6.69, 1.67, 5.87], "bonds_of_the_Hf_that_was_there_in_r2scan": "O at 2.04, O at 2.10, O at 2.12, O at 2.12, O at 2.15, O at 2.32, O at 2.33 Å", "the_host_cells_atoms_by_number_of_bonds_in_r2scan": {"Al": {"4": 13, "5": 8, "6": 7}, "Hf": {"6": 6, "7": 7, "8": 1}, "O": {"2": 2, "3": 49, "4": 19}}, "structure_before_relaxing_made_from_the_r2scan_host": {"lattice_angstrom": [[10.732, -0.236, -0.228], [-0.23, 10.615, 0.02], [-0.227, 0.023, 10.949]], "positions_angstrom": {"Al1": [4.7, 9.43, 9.65], "Al2": [2.92, 1.14, 8.83], "Al3": [5.49, 3.4, 0.52], "Al4": [5.31, 6.59, 3.25], "Al5": [2.24, 4.52, 8.93], "Al6": [5.73, 9.26, 7.14], "Al7": [6.22, 8.2, 0.74], "Al8": [2.58, 7.55, 4.81], "Al9": [5.25, 9.54, 4.17], "Al10": [9.05, 7.23, 0.06], "Al11": [7.95, 2.32, 3.15], "Al12": [4.5, 2.11, 3.25], "Al13": [7.86, 7.38, 3.32], "Al14": [5.04, 6.18, 6.59], "Al15": [5.91, 1.43, 9.15], "Al16": [9.43, 2.27, 7.7], "Al17": [-0.6, 1.37, 5.15], "Al18": [4.65, 0.27, 1.13], "Al19": [2.67, 4.89, 3.55], "Al20": [5.08, 3.78, 8.22], "Al21": [10.55, 3.86, 3.59], "Al22": [0.62, 2.43, 10.45], "Al23": [8.09, 4.91, 1.52], "Al24": [1.06, 1.83, 2.57], "Al25": [8.66, 4.99, 9.36], "Al26": [5.43, 4.01, 4.84], "Al27": [6.66, 6.83, 8.88], "Al28": [0.74, 5.28, 6.14], "Hf29": [8.53, -0.19, 9.1], "Hf30": [0.55, 10.45, 7.16], "Hf31": [2.9, 3.01, 6.3], "Hf32": [3.79, 6.57, 0.07], "Hf33": [2.6, 7.97, 8.03], "Hf34": [10.46, 7.96, 4.89], "Hf35": [9.47, 9.7, 1.72], "Hf36": [1.23, 9.52, 10.48], "Hf37": [2.37, 10.08, 3.18], "Hf38": [0.43, 5.35, 0.76], "Hf39": [8.85, 2.06, 0.38], "Hf40": [9.8, 7.6, 8.19], "Hf41": [8.47, 5.2, 6.17], "O42": [7.37, 1.32, 10.04], "O43": [5.61, 3.12, 9.79], "O44": [8.56, 1.0, 2.12], "O45": [9.34, 3.96, -0.15], "O46": [6.26, 10.12, 8.63], "O47": [1.96, 6.53, 0.77], "O48": [9.52, 6.05, 1.44], "O49": [4.96, 7.33, 1.59], "O50": [9.13, 8.64, 3.42], "O51": [10.24, 9.81, 8.72], "O52": [1.07, 6.51, 4.94], "O53": [5.51, 7.72, 10.0], "O54": [2.69, 1.59, 3.19], "O55": [4.2, 3.96, 3.42], "O56": [10.38, 6.22, 6.79], "O57": [1.9, 4.11, 4.96], "O58": [4.45, 4.78, 0.48], "O59": [4.18, 9.16, 7.9], "O60": [0.35, -0.11, 5.1], "O61": [10.02, 4.21, 5.24], "O62": [8.95, 3.92, 7.9], "O63": [4.89, 0.15, 2.99], "O64": [1.16, 4.1, 10.24], "O65": [5.64, 5.45, 8.22], "O66": [8.44, 1.53, 4.71], "O67": [5.61, 9.82, 0.44], "O68": [3.46, 6.46, 3.61], "O69": [-0.24, 8.7, 0.62], "O70": [7.01, 5.95, 2.56], "O71": [1.09, 4.65, 2.64], "O72": [3.33, 3.12, 8.55], "O73": [2.4, 1.25, 7.08], "O74": [1.44, 8.68, 6.45], "O75": [8.18, 8.29, 9.41], "O76": [8.15, 6.2, 7.97], "O77": [7.16, 3.35, 1.19], "O78": [6.3, 2.51, 3.73], "O79": [7.91, 8.2, 1.21], "O80": [7.03, 3.76, 5.82], "O81": [9.57, 8.8, 6.56], "O82": [0.73, 0.12, 2.37], "O83": [0.29, 2.5, 1.15], "O84": [4.73, 2.02, 1.36], "O85": [9.45, 0.06, -0.01], "O86": [5.92, 10.25, 5.67], "O87": [3.42, 6.95, 6.39], "O88": [2.99, 6.09, 9.05], "O89": [5.65, 2.14, 7.56], "O90": [9.93, 6.18, 9.88], "O91": [-0.16, 1.77, 6.82], "O92": [1.49, 4.33, 7.38], "O93": [4.53, 2.18, 5.2], "O94": [6.24, 8.18, 3.67], "O95": [9.89, 1.83, 9.33], "O96": [4.4, 0.63, 9.7], "O97": [8.98, 3.76, 2.75], "O98": [2.82, 10.04, 1.22], "O99": [1.99, 10.06, 8.61], "O100": [8.11, 1.12, 7.39], "O101": [6.15, 7.59, 7.14], "O102": [7.46, 5.95, 10.43], "O103": [1.76, 1.18, 10.21], "O104": [3.13, 8.56, 10.18], "O105": [1.31, 8.53, 3.74], "O106": [0.9, 7.92, 9.18], "O107": [0.13, 2.37, 3.92], "O108": [3.63, 9.02, 4.52], "O109": [5.69, 5.81, 4.9], "O110": [8.69, 6.62, 4.74], "O111": [4.43, 4.34, 6.48], "Ca112": [6.69, 1.67, 5.87]}}, "gap_in_hse06_ev": 5.89, "gap_in_r2scan_ev": 4.81, "levels": [{"charges": "0/−1", "above_valence_edge_in_hse06_ev": 1.9, "below_conduction_edge_in_hse06_ev": 3.99, "above_valence_edge_in_r2scan_ev": 0.41, "notes_on_hse06": ["Here the spin changes on the atoms beside the Ca, and hardly on the Ca itself."]}, {"charges": "−1/−2", "above_valence_edge_in_hse06_ev": 0.88, "below_conduction_edge_in_hse06_ev": 5.0, "above_valence_edge_in_r2scan_ev": 0.64, "notes_on_hse06": ["Here the spin changes on the atoms beside the Ca, and hardly on the Ca itself."]}, {"charges": "0/−2", "above_valence_edge_in_hse06_ev": 1.39, "below_conduction_edge_in_hse06_ev": 4.49, "above_valence_edge_in_r2scan_ev": 0.52}], "vertical_levels": [{"from_charge": "−1", "to_charge": "−2", "above_valence_edge_in_hse06_ev": 2.88, "below_conduction_edge_in_hse06_ev": 3.0}], "states_in_hse06": [{"charge": "0", "unpaired_electrons": 0, "carriers": "on or beside the defect", "lowest_of_the_charges_tried_at_fermi_levels": "below 1.39 eV", "formation_energy_in_r2scan_ev": 6.17, "bonds_of_the_added_Ca": "O at 2.16, O at 2.16, O at 2.24, O at 2.25, O at 2.30, O at 2.47 Å", "new_bonds_between_anions": ["O78–O93 at 1.48 Å"], "other_minima": [{"uncorrected_energy_over_this_in_hse06_ev": 0.48, "unpaired_electrons": 2, "carriers": "some trapped elsewhere in the film"}, {"uncorrected_energy_over_this_in_hse06_ev": 0.71, "unpaired_electrons": 2, "carriers": "some trapped elsewhere in the film"}, {"uncorrected_energy_over_this_in_hse06_ev": 0.75, "unpaired_electrons": 0}], "unpaired_electrons_tried_in_either_method": [0, 2], "starts": {"HSE06": 5, "r²SCAN": 20}, "largest_force_ev_per_angstrom": 0.012, "relaxed_positions_of_atoms_that_moved_over_0.15_angstrom": {"Al12": [4.43, 2.11, 2.96], "Al16": [9.67, 2.31, 7.79], "Al17": [-0.51, 1.51, 5.24], "Al18": [4.64, 0.25, 0.93], "Al20": [4.98, 3.61, 8.06], "Al22": [0.79, 2.46, 10.56], "Al27": [6.58, 6.68, 8.85], "Hf31": [2.39, 3.05, 6.56], "O42": [7.47, 1.4, 9.92], "O57": [1.82, 4.24, 5.04], "O60": [0.26, -0.04, 5.22], "O63": [4.88, 0.13, 2.84], "O64": [1.25, 4.16, 10.38], "O65": [5.52, 5.33, 8.01], "O66": [8.59, 1.63, 4.68], "O72": [3.18, 3.13, 8.58], "O73": [2.54, 1.14, 7.05], "O78": [6.28, 2.56, 3.33], "O80": [7.01, 3.91, 5.66], "O84": [4.66, 2.03, 1.18], "O86": [5.96, 10.07, 5.62], "O89": [5.48, 1.96, 7.59], "O91": [0.2, 2.1, 6.8], "O92": [1.36, 4.53, 7.53], "O93": [5.51, 2.12, 4.52], "O95": [10.08, 1.95, 9.43], "O100": [8.72, 0.88, 7.45], "O109": [5.5, 5.82, 4.91], "O111": [4.23, 3.86, 6.32], "Ca112": [7.01, 1.48, 6.14]}}, {"charge": "−1", "unpaired_electrons": 1, "carriers": "on or beside the defect", "formation_energy_in_r2scan_ev": 6.58, "correction_included_in_hse06_ev": 0.35, "bonds_of_the_added_Ca": "O at 2.17, O at 2.22, O at 2.36, O at 2.37, O at 2.39, O at 2.51, O at 2.60 Å", "atoms_with_most_spin": [{"atom": "O66", "spin": 0.53, "from_the_added_atom_angstrom": 2.4, "bonds": "Al at 1.77, Al at 1.87, Ca at 2.37 Å"}, {"atom": "O44", "spin": 0.42, "from_the_added_atom_angstrom": 4.1, "bonds": "Al at 1.84, Hf at 2.13, Hf at 2.55 Å"}], "other_minima": [{"uncorrected_energy_over_this_in_hse06_ev": -0.47, "unpaired_electrons": 1, "carriers": "some trapped elsewhere in the film"}], "unpaired_electrons_tried_in_either_method": [1], "starts": {"HSE06": 3, "r²SCAN": 15}, "largest_force_ev_per_angstrom": 0.037, "relaxed_positions_of_atoms_that_moved_over_0.15_angstrom": {"Al11": [7.76, 2.57, 3.01], "Al13": [7.79, 7.33, 3.48], "Hf35": [9.55, 9.55, 1.72], "O44": [8.48, 1.06, 2.24], "O55": [4.15, 4.06, 3.31], "O66": [8.5, 1.54, 4.39], "O78": [6.18, 2.69, 3.67], "O86": [5.93, 10.03, 5.67], "O89": [5.46, 2.06, 7.61], "O93": [4.28, 2.26, 5.06], "O100": [8.19, 0.98, 7.59]}}, {"charge": "−2", "unpaired_electrons": 0, "lowest_of_the_charges_tried_at_fermi_levels": "above 1.39 eV", "formation_energy_in_r2scan_ev": 7.21, "correction_included_in_hse06_ev": 0.93, "bonds_of_the_added_Ca": "O at 2.18, O at 2.22, O at 2.23, O at 2.35, O at 2.39, O at 2.55, O at 2.60 Å", "unpaired_electrons_tried_in_either_method": [0], "starts": {"HSE06": 2, "r²SCAN": 9}, "largest_force_ev_per_angstrom": 0.018, "relaxed_positions_of_atoms_that_moved_over_0.15_angstrom": {"O42": [7.33, 1.21, 10.14], "O54": [2.71, 1.59, 3.04], "O55": [4.2, 4.07, 3.26], "O58": [4.44, 4.74, 0.32], "O78": [6.27, 2.65, 3.61], "O80": [7.02, 3.93, 5.78], "O86": [5.91, 10.03, 5.65], "O89": [5.42, 2.04, 7.59], "O93": [4.34, 2.3, 5.02], "O100": [8.21, 0.99, 7.58]}}]}